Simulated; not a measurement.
{"property": "binding of a point defect to a dislocation", "host": "GaSb", "host_structure": "zinc-blende", "dislocation": "90° Shockley partial", "burgers_vector": "1/6⟨112⟩, 2.50 Å long", "line": "⟨110⟩", "glide_plane": "{111}", "core": "Sb core", "form": "glide set, with the double-period reconstruction", "defect": "In in place of Sb", "series": ["Substitutes for Sb, and its vacancy, at the 90° Shockley partial (Sb core; double period) in GaSb, by defect", "In in place of Sb at the dislocations of GaSb, by dislocation"], "definition": "The defect's energy in the perfect crystal less that at its best place found at the core, each over the same cell without it, so that a positive value means attraction. The defect is defined by the atoms added and removed, and may take any shape. The main value has the Fermi level at the middle of each method's own gap, and on each side the charge that HSE06 makes stable there, among those found. The cores' own bands keep their filling. The guest has left its site and is bonded to Sb, as when it changes places with a neighbour, both at the core and in the perfect crystal. No start had the guest and that neighbour far apart, which may be lower still.", "cell": "A periodic cell of 576 atoms, 17.3 Å long along the line, has two straight dislocations of opposite sign, joined by a ribbon of intrinsic stacking fault. Each lies 21 Å from the nearest other, and the cell was strained to cancel its mean stress, except along the line. The two cores are chemically unlike, and can carry opposite charges, which shifts each one's electrostatic potential. One dislocation takes the defect.", "method": "Plane-wave PAW DFT in our DFT code, at 0 K, with no vibrations or spin–orbit coupling. Every run has a cutoff of 330 eV (the middle of its fade, and below the program's default for many elements), with our DFT code's larger frozen core for Sb, and Gaussian smearing of 0.01 eV. r²SCAN relaxed the structures, at its own lattice. The values in HSE06 and a dielectric-dependent r²SCAN hybrid (6.4% exact exchange, which is 1/ε∞ in r²SCAN) are single points on those. Each supercell's energy follows our DFT code's search for lower electronic states, magnetic ones included. The reference is a perfect supercell of 576 atoms with the same length along the line. Forces are under 0.02 eV/Å, at the k-point (¼, ¼, ¼). Charged cells have Kumagai and Oba's correction, with r²SCAN's static permittivity (a mean of 16.8), and the two cells are aligned by the potential at the atoms farthest from the cores. A charge counts only where our own test finds its carriers bound to the defect, and not spread through the cell or along a core. A carrier that only a hybrid's own relaxation would trap is missed.", "search": "At the core the learned potential PET-MAD made 64 relaxations, from unlike sites and from random leaps. At each charge of the main search another learned potential relaxed 44 starts. DFT relaxed 30 structures: the lowest of those and some sites picked for their strain or bonding, and at other charges its own lowest and some with a bond opened, and some in which the guest had changed places with a neighbour, on selected bonds only. The perfect crystal was searched likewise, with 13 in DFT, some from such a change of places.", "known_errors": "This kind of calculation missed its small check against measurements. In Si, r²SCAN binds neutral O 44% and neutral B 90% more strongly than measured, and neutral Au 53% more weakly, though measurements average over sites. A weaker check of sites, mostly against images of nitride alloys, passed with 9 of 10: in eight cases in GaN, AlN and diamond (four from one experiment) r²SCAN puts the solute on the observed side of the core, as its size alone would, and in GaN it picks the dislocation that gathers more Al, but not the one that gathers more Mg. Binding energies in other hosts, and the charge levels, are unchecked. In 15 repeats, a cell with 1.8 times the atoms changed r²SCAN's binding by 0.025 eV (3%) on average, and by up to 0.08 eV (20%) for a charged dopant in GaAs. In 5, a longer line changed it by 0.016 eV (1%) on average. In 29 random cases, two searches from different seeds, one twice as wide and neither with exchanges of atoms, gave main values within 0.05 eV in 25. For a vacancy and an interstitial in SiC they differed by 0.6 and 0.7 eV (19 and 66%). In 6 cases the energy at some charge differed by over 0.1 eV, so the other charges and the levels are less sure. On 67 bindings in 14 semiconductors, r²SCAN in VASP differed by 0.024 eV (2%) on average, and at most by 0.18 eV (43%), for Cu in InP. That leaves out five in which VASP ended in another spin state, and those in which it gave no value. In 58 tests of r²SCAN, PBEsol and RPBE on small cells, these settings gave forces within 0.5% of those at 600 eV with the default cores.", "doubts": ["A charged defect's binding here includes the electrostatic potential of a charged line, which depends on the distance to the other core, and in a real crystal on its screening.", "Some of these results are doubtful; see the notes after them."], "charge": {"at_the_core": -2, "in_the_perfect_crystal": -2}, "binding_energy_eV": {"r²SCAN": 1.21, "HSE06": 1.32, "dielectric-dependent r²SCAN hybrid": 1.27}, "agreement": "All find attraction. They span 0.11 eV, or 9% of their mean size.", "by_charge": {"+2": {"r²SCAN at the core": "not calculated", "r²SCAN in the perfect crystal": "leaves holes in a band"}, "+1": {"r²SCAN at the core": "not calculated", "r²SCAN in the perfect crystal": "4 Ga at 2.58–2.66 Å, 1.0 μB, and metastable, as freeing carriers to a band gains 0.25 eV"}, "0": {"r²SCAN at the core": "4 Ga at 2.54–2.59 Å, 0.0 μB, and metastable, as freeing carriers to a band gains 1.17 eV", "r²SCAN in the perfect crystal": "1 Ga + 3 Sb at 2.70–2.82 Å, 0.0 μB"}, "−1": {"r²SCAN at the core": "4 Ga at 2.53–2.61 Å, 1.0 μB, and metastable, as freeing carriers to a band gains 1.25 eV", "r²SCAN in the perfect crystal": "1 Ga + 3 Sb at 2.67–2.82 Å, 1.0 μB"}, "−2": {"r²SCAN at the core": "1 Ga + 3 Sb at 2.62–2.88 Å, 0.0 μB", "r²SCAN in the perfect crystal": "1 Ga + 3 Sb at 2.57–2.83 Å, 0.0 μB", "binding_eV": {"r²SCAN": 1.21, "HSE06": 1.32}}, "−3": {"r²SCAN at the core": "1 Ga + 3 Sb at 2.62–2.87 Å, 1.0 μB, but not stable while the clean core is neutral, so the core itself may hold these carriers", "r²SCAN in the perfect crystal": "not calculated"}}, "charge_levels": {"about": "Transitions between the charges that count, in eV above the perfect crystal's valence edge, so with no shallow, hydrogen-like ones. HSE06 has only the charges that r²SCAN makes stable, or nearly so, in or near its gap, at the core or in the crystal. The core's are given only within the window in which the clean core stays neutral, as judged by the clean array's bands and by opening a bond to trap two carriers. Here it's narrowed by a deeper trap, which separate runs found by relaxing a guest's charged form without the guest.", "r²SCAN": {"crystal's_gap": 0.42, "in_the_perfect_crystal": {"0/−1": 0.03, "−1/−2": 0.19}, "window": [0.07, 0.2], "at_the_core": "none found", "binding_eV_with_the_Fermi_level_at_the_window's_ends": [1.09, 1.21]}, "HSE06": {"crystal's_gap": 0.78, "in_the_perfect_crystal": {"0/−1": 0.07, "−1/−2": 0.32}, "window": [0.1, 0.42], "at_the_core": "none found", "binding_eV_with_the_Fermi_level_at_the_window's_ends": [1.1, 1.32]}}, "structures_in_r²SCAN": {"about": "Of the main states. Atoms are given in Å from the guest, with z along the line, and at the core y normal to {111}. The crystal's nearest neighbours are 2.66 Å apart. A Löwdin charge depends on its basis, and suits only a comparison of the two places.", "clean_core": {"period_ang": 8.67, "in_8.67_ang_of_line": {"rings_of_3_4_5_or_7_atoms": {"5": 4, "7": 8}, "atoms_without_their_four_usual_neighbours": {"Sb bonded to 3 Ga and 1 Sb": 4}}, "shortest_and_longest_bonds_ang": {"Ga–Sb": [2.6, 2.78], "Sb–Sb": [2.91, 2.91]}, "least_and_greatest_bond_angle_deg": [95, 134]}, "at_the_core": {"ang_from_the_core's_middle": 0.5, "side": "level with its middle", "clean_site's_Voronoi_volume_percent_over_the_crystal's": 6.0, "clean_site's_neighbours": {"Ga": 3, "Sb": 1}, "electron's_potential_energy_at_the_clean_site_over_the_far_atoms'_eV": -0.55, "nearest_atoms": "1 Ga + 3 Sb at 2.62–2.88 Å", "ang_off_its_site": 2.4, "host_atoms_that_moved_over_0.3_bonds": 1, "Lowdin_charge_e": 0.03, "moment_added_to_the_cell_muB": 0.0, "charge_correction_eV": 0.15, "shape": "The guest has left its site and is bonded to Sb, as when it changes places with a neighbour. The clean site is the one that it has left.", "atoms": ["In 0.00 0.00 0.00", "Ga 0.12 -1.24 2.30", "Sb 1.29 -1.10 -2.29", "Sb 0.68 2.69 -0.71", "Sb -2.57 -0.99 -0.82", "Ga -0.57 3.48 1.50", "Ga 0.58 -3.55 1.62", "Ga -3.77 -0.06 1.33", "Ga 1.43 -0.06 3.92", "Sb 3.93 -1.11 -1.06", "Sb -2.42 -1.10 3.34", "Sb -3.20 2.58 1.39", "Sb 0.84 2.58 3.67", "Ga -0.58 3.50 -2.91", "Ga -3.54 -0.02 -3.04", "Ga 0.81 -3.69 -2.75", "Ga -2.89 -3.62 -0.74"]}, "in_the_perfect_crystal": {"nearest_atoms": "1 Ga + 3 Sb at 2.57–2.83 Å", "ang_off_its_site": 2.38, "host_atoms_that_moved_over_0.3_bonds": 1, "Lowdin_charge_e": 0.01, "moment_added_to_the_cell_muB": 0.0, "charge_correction_eV": 0.15, "shape": "The guest has left its site and is bonded to Sb, as when it changes places with a neighbour.", "atoms": ["In 0.00 0.00 0.00", "Ga -2.42 -0.85 0.00", "Sb 1.55 -0.81 -2.22", "Sb 1.55 -0.81 2.22", "Sb 0.27 2.82 0.00", "Ga -2.27 -3.26 0.00", "Ga -3.43 0.01 -2.01", "Ga -3.43 0.01 2.01", "Ga 0.25 0.06 -4.34", "Ga 0.25 0.06 4.34", "Ga -1.02 3.64 -2.15", "Ga 1.50 -3.45 -2.19", "Ga -1.02 3.64 2.16", "Ga 1.50 -3.45 2.19", "Ga 2.76 3.66 0.00", "Ga 4.03 0.08 -2.19", "Ga 4.02 0.08 2.19"]}}, "notes_on_the_results": {"doubts": ["In r²SCAN the clean cell would itself take up charge at that Fermi level, so the neutral line isn't the true reference there.", "Our DFT code warned of gap_may_close in HSE06 and the dielectric-dependent r²SCAN hybrid."]}, "run_times": ["r²SCAN relaxation of the host alone in the dipole's cell, with a search for lower electronic states, in our DFT code (576 atoms): 64 s on one H100.", "a search of a defect's sites and shapes, with the learned potential PET-MAD, 2 runs (576 atoms): 141 to 166 s each on 16 vCPUs (AMD EPYC, Intel Xeon).", "r²SCAN relaxation of the defect in the dipole's cell, with a search for lower electronic states, in our DFT code, 30 runs (576 atoms): 61 to 177 s each on one H100.", "relaxations with a learned potential, and not DFT, 10 runs (576 atoms): 2 to 8 s each on one shared H100.", "r²SCAN relaxation of the host after the guest has left, in the dipole's cell, with a search for lower electronic states, in our DFT code, 2 runs (576 atoms): 66 to 67 s each on one H100.", "HSE06 single point of the defect in the dipole's cell, with a search for lower electronic states, in our DFT code, 2 runs (576 atoms): 129 to 161 s each on one H100.", "HSE06 single point of the host alone in the dipole's cell, with a search for lower electronic states, in our DFT code (576 atoms): 132 s on one H100.", "r²SCAN relaxation of carriers that the clean core traps, in the dipole's cell, with a search for lower electronic states, in our DFT code, 2 runs (576 atoms): 67 to 74 s each on one H100.", "HSE06 single point of carriers that the clean core traps, in the dipole's cell, with a search for lower electronic states, in our DFT code (576 atoms): 142 s on one H100.", "dielectric-dependent r²SCAN hybrid single point of the defect in the dipole's cell, with a search for lower electronic states, in our DFT code (576 atoms): 163 s on one H100.", "dielectric-dependent r²SCAN hybrid single point of the host alone in the dipole's cell, with a search for lower electronic states, in our DFT code (576 atoms): 180 s on one H100.", "r²SCAN relaxation of the host alone in the perfect supercell, with a search for lower electronic states, in our DFT code (576 atoms): 57 s on one H100.", "r²SCAN relaxation of the defect in the perfect supercell, with a search for lower electronic states, in our DFT code, 13 runs (576 atoms): 61 to 176 s each on one H100.", "HSE06 single point of the defect in the perfect supercell, with a search for lower electronic states, in our DFT code, 4 runs (576 atoms): 144 to 446 s each on one H100.", "HSE06 single point of the host alone in the perfect supercell, with a search for lower electronic states, in our DFT code (576 atoms): 136 s on one H100.", "dielectric-dependent r²SCAN hybrid single point of the defect in the perfect supercell, with a search for lower electronic states, in our DFT code (576 atoms): 173 s on one H100.", "dielectric-dependent r²SCAN hybrid single point of the host alone in the perfect supercell, with a search for lower electronic states, in our DFT code (576 atoms): 161 s on one H100."]}